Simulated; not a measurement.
{"series": "Core levels after a step on Si(100)-(2×1), with one OH and one H on each dimer, and every OH on the same side of the row: HfL₄ binds at O–H and loses L as HL", "what_changes": "the ligand L", "about": "These values are gathered from the members' own records, and the series may have further members that aren't given here. A pair of members is compared in the methods that have both. The methods disagree on it if two put it in opposite orders, each by more than any stated margin, and it's otherwise too close to tell if one is within that margin. Signs are counted likewise. A percentage is null where the mean size is within the margin. Agreement between methods doesn't show that they're right.", "quantities": [{"quantity": "Hf 4f7/2 binding energy from the clean face's vacuum level, in eV", "methods_and_checks": ["Plane-wave PAW DFT in VASP 6.6.1, as the difference of total energies with and without a core hole, corrected on a surface for the hole's periodic images. Each functional takes the same structure, which r²SCAN+rVV10 in our DFT code relaxed, mostly from a learned potential's proposal. Each element's binding energies are tied to one measured line, so the functionals' agreement on their size shows little, and it's their changes between members that test them. The runs have a frozen core, and on our test molecules r²SCAN's 2p shifts of Al, Si, P and S were on average 6 to 7% larger than all-electron PySCF's, by up to 0.6 eV, and some metals' were off by as large a share or more. A small shift whose initial- and final-state parts nearly cancel can be off by a larger one. A member with unlike atoms of an element gives the sort that its note names. Unless the quantity names an element, that atom can be of another element from one member to the next, as the one that binds comes first. Outside metals each face has its own zero, its vacuum level, so a change of binding energy between faces includes that of their potentials, and spectra wouldn't show it as it stands. Members can differ in their site and coverage, and their own records have the known errors."], "members": [{"member": "Cl", "note": "4f7/2 of Hf in Cl3Hf, bonded to 3 Cl, and to 2 O of the surface; its own record has a doubt; its sort is unchecked against measurements. Its energy was slow to settle, probably as electrons drifted into a level that the hole pulls down, so every functional's value may include some or all of that transfer.", "r²SCAN": 21.59, "HSE06": 21.62, "PBEsol": 21.2}, {"member": "NEtMe", "note": "4f7/2 of Hf in C9H24HfN3, bonded to 3 N, and to O of the surface; its own record has a doubt; its sort is unchecked against measurements. Its energy was slow to settle, probably as electrons drifted into a level that the hole pulls down, so every functional's value may include some or all of that transfer.", "PBEsol": 19.75}]}]}